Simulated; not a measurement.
{"formula": "MgMnSbO6", "space_group": "P-31c", "property": "Mössbauer parameters", "of": {"nucleus": "121Sb"}, "method": {"name": "r²SCAN", "program": "dft", "known_error": "In our tests its isomer shifts missed 16 measured ones by 0.5 mm/s on average, and its quadrupole couplings missed 83 measured ones of various elements, three of them Sb's, by 10% in the median."}, "notes": ["The parameters are for atoms at rest. Velocities are for the γ ray of 37.13 keV. They are calculated without the U, on the structure and in the magnetic order that r²SCAN+U gave. The coupling is eQVzz, for the ground level's tabulated quadrupole moment Q of −543 mb (Stone, IAEA, INDC(NDS)-0833, 2021).", "The hyperfine field rests on the calculated magnetic order, leaves out its orbital and dipolar parts, and isn't given as a value. At Sb in Pd₂MnSb it was 15% too large (Phys. Rev. C 13, OSTI 7362589).", "The isomer shift is against InSb, from the density at the nucleus by a straight line that is fitted to the measured shifts of 16 sites. In our tests that line put InSb itself at +0.47 mm/s, and not at zero. How well it ranks similar crystals hasn't been tested.", "Spin–orbit coupling is left out, which can move the gradients at and beside Sb. In our tests it moved some heavy elements' by next to nothing, and Bi's in Bi₂Se₃ by over half.", "The gradients are those of the magnetic state, whose order, uneven filling of the orbitals or slight distortion can give a site a gradient or an asymmetry that the structure's symmetry forbids.", "The remaining notes are on the crystal's structure and ground state.", "r²SCAN+U can choose the wrong magnetic order, or give one to a crystal that really has none."], "caution": "The crystal's structure or ground state is in some doubt; see the notes after the results.", "structure": {"cell": {"a": 5.049, "c": 8.756}, "sites": [["Mg", "2b", 0, 0, 0], ["Mn", "2c", "1/3", "2/3", 0.25], ["Sb", "2d", "2/3", "1/3", 0.25], ["O", "12i", 0.0133, 0.3585, 0.1319]], "relaxed_in": "r²SCAN+U (U = 1.7 eV on Mn)", "starting_structure": "a calculated one from the Alexandria database"}, "values": {"sites": {"Sb": {"isomer_shift_mm_per_s": 7.81, "quadrupole_coupling_mm_per_s": -2.72, "Vzz_1e21_V_per_m2": 6.19, "asymmetry": 0, "Vzz_axis": "along c", "contact_hyperfine_field_T": null}}}, "ground_state": {"method": "r²SCAN+U", "program": "dft", "energy_above_hull_meV_per_atom": 150, "magnetic_order": "ferromagnetic"}, "notes_on_the_results": {"notes": ["At Sb the calculation gives a contact hyperfine field of +41.8 T, counted as positive along the crystal's net spin moment.", "By Löwdin's projections, Sb's valence shell holds 0.99 s and 1.76 p electrons, of which the p orbital along the axis of Vzz holds 0.57 electrons, and the two across it 0.60 each on average. These counts move charge from anions to cations, so they compare only between sites with like neighbours, and to about 0.03 electron. In our tests an imbalance of under 0.2 electron followed the gradient poorly. In a few test crystals an s electron was worth about −19 mm/s of shift, and a p electron +1.", "The remaining notes are on the crystal's structure and ground state.", "The electrons with a U may settle in several states, and this is the lowest that a search found in this cell.", "The crystal comes out as a metal with its U, which suits insulators: a U favours moments, and an order of charges or orbitals that would open a gap can be missed."]}, "run_times": {"this_property": ["r²SCAN single point (18 atoms, 48 k-points, spin-polarised): 26 s on 4 vCPUs (AMD EPYC).", "r²SCAN single point, 2 runs (18 atoms, 600 k-points, spin-polarised): 28 to 38 s each on 16 vCPUs (AMD EPYC).", "r²SCAN single point with electric field gradients, 2 runs (18 atoms, spin-polarised): 28 s (600 k-points) and 49 s (1,296 k-points) on 16 vCPUs (AMD EPYC).", "Together these used 40 vCPU-minutes."]}}